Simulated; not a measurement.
{"formula": "Ag6In5Ga", "space_group": "Immm", "property": "electric field gradients and quadrupole couplings", "method": {"name": "r²SCAN", "program": "dft", "known_error": "In our tests on 74 crystals, 83 quadrupole couplings of various elements lay typically 10% from the measured ones, and within 25% four times in five, though small ones can be far off."}, "notes": ["The gradients are for atoms at rest. Vzz is the tensor's principal value of largest size. A coupling is the size of eQVzz/h, for the isotope's tabulated quadrupole moment Q (Stone, IAEA, INDC(NDS)-0833, 2021). A site's number counts its element's sites in the structure's order.", "Spin–orbit coupling is left out, which can move the gradients at and beside In. In our tests it moved some heavy elements' by next to nothing, and Bi's in Bi₂Se₃ by over half."], "caution": "Some of these results are doubtful; see the notes after them.", "values": {"sites": {"Ag1": {"Vzz_1e21_V_per_m2": -0.31, "asymmetry": 0.76}, "Ag2": {"Vzz_1e21_V_per_m2": -0.53, "asymmetry": 0.94}, "In1": {"Vzz_1e21_V_per_m2": -2.92, "asymmetry": 0.25, "isotope": "115In", "quadrupole_coupling_size_MHz": 54.5, "highest_NQR_line_MHz": 9.04}, "In2": {"Vzz_1e21_V_per_m2": 0.96, "asymmetry": 0.99, "isotope": "115In", "quadrupole_coupling_size_MHz": 17.8, "highest_NQR_line_MHz": 2.72}, "In3": {"Vzz_1e21_V_per_m2": 0.9, "asymmetry": 0.79, "isotope": "115In", "quadrupole_coupling_size_MHz": 16.8, "highest_NQR_line_MHz": 2.66}, "Ga": {"Vzz_1e21_V_per_m2": 1.41, "asymmetry": 0.45, "Vzz_axis": "along b", "isotope": "69Ga", "quadrupole_coupling_size_MHz": 5.84, "highest_NQR_line_MHz": 3.02}}}, "structure": {"cell": {"a": 4.298, "b": 8.619, "c": 12.885}, "sites": [["Ag", "4g", 0, 0.2468, 0], ["Ag", "8l", 0, 0.25, 0.3353], ["In", "2b", 0, 0.5, 0.5], ["In", "4i", 0, 0, 0.1714], ["In", "4j", 0.5, 0, 0.3431], ["Ga", "2c", 0.5, 0.5, 0]], "relaxed_in": "r²SCAN", "starting_structure": "a calculated one from the Alexandria database"}, "ground_state": {"method": "r²SCAN", "program": "dft", "energy_above_hull_meV_per_atom": 81, "magnetic_order": "none"}, "notes_on_the_results": {"notes": ["At Ga, a coarser mesh of k-points changes the gradient by 16%.", "By Löwdin's projections, Ga's p orbital along the axis of Vzz holds 0.83 electrons, and the two across it 0.73 each on average. These counts move charge from anions to cations, so they compare only between sites with like neighbours, and to about 0.03 electron. In our tests an imbalance of under 0.2 electron followed the gradient poorly.", "At Ag1, Ag2, In1, In2 and In3, a coarser mesh of k-points may change the gradient by up to a quarter, or by 0.04 × 10²¹ V/m² where it is small.", "Where the asymmetry is near 1, Vzz's sign and axis say little."]}, "run_times": {"this_property": ["r²SCAN single point with electric field gradients, 2 runs (12 atoms): 14 s (400 k-points) and 31 s (768 k-points) on 16 vCPUs.", "r²SCAN single point (12 atoms, 400 k-points): 9 s on 16 vCPUs (AMD EPYC).", "Together these used 14 vCPU-minutes."]}}